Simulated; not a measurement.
{"formula": "TaFeSi", "space_group": "Pnma", "property": "phonon-limited electrical resistivity", "method": {"name": "An attempt at harmonic phonons and their coupling to each spin's electrons by linear response in PBEsol, without spin–orbit coupling", "program": "dft", "known_error": "It leaves out magnons and disorder of the spins, and in our tests it gave 0.24 to 0.79 times the measured resistivities of seven magnets that are ordered at 300 K, and Fe's current a polarisation of 21%, against 77% measured in a film (arXiv:2412.20531)."}, "notes": ["It's in PBEsol since we don't run r²SCAN's linear response on magnets.", "The remaining notes are on the crystal's structure and ground state.", "r²SCAN can give a metal moments that are too large, or that the real one lacks, and can choose the wrong order."], "caution": "The crystal's structure or ground state is in some doubt; see the notes after the results.", "values": {"resistivity_300K_microohm_cm": null}, "structure": {"cell": {"a": 6.292, "b": 3.513, "c": 7.402}, "sites": [["Ta", "4c", 0.0329, 0.25, 0.1681], ["Fe", "4c", 0.1374, 0.25, 0.5639], ["Si", "4c", 0.2672, 0.25, 0.8697]], "relaxed_in": "r²SCAN", "starting_structure": "a calculated one from the Materials Project"}, "ground_state": {"method": "r²SCAN", "program": "dft", "energy_above_hull_meV_per_atom": 0, "magnetic_order": "antiferromagnetic"}, "notes_on_the_results": {"notes": ["No value is given. PBEsol loses its moments, so the response would be of another state than the ground state's. Either state may be the real one.", "The remaining notes are on the crystal's structure and ground state.", "Learned potentials relaxed some other structures of this formula and put them higher, and DFT didn't calculate them, so one may still be lower."]}, "run_times": {"this_property": ["PBEsol single point, 2 runs (12 atoms): 15 s (60 k-points, spin-polarised) and 32 s (588 k-points) on 4 vCPUs (Intel Xeon).", "PBEsol single point (12 atoms, 588 k-points, spin-polarised): 33 s on 16 vCPUs (Intel Xeon).", "PBEsol relaxation, 2 runs (12 atoms, 240 k-points): 11 s (4 steps) and 36 s (spin-polarised, 8 steps) on 16 vCPUs (Intel Xeon).", "Together these used 24 vCPU-minutes."]}}